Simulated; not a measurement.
{"formula": "Al2SiO5", "space_group": "Pnma", "property": "relaxed structure and formation energy", "method": {"name": "r²SCAN", "program": "dft", "known_error": "On oxides and halides in our tests, it missed measured formation enthalpies by 0.07 eV per atom and volumes by 1% on average. Its competing phases and elements may have used any of our builds. Put on one zero, their energies agreed within 0.13 meV per atom in nine of ten, but about one magnetic run in fifty ended in another state."}, "notes": ["A learned potential took the relaxation's first steps, and DFT finished it. No distortion of lower symmetry was looked for, except any that an order of spins or orbitals brings, so the crystal may be unstable against one.", "The hull is built from a list of measured and predicted phases of these elements, in the same method. Most of those were relaxed by a learned potential and then loosely by DFT, which in a few left the potential's cell as it was.", "A label such as Al1 counts that element's sites, in the structure's order.", "The formation energy is relative to fcc Al, diamond Si and O₂ molecules.", "The gap in r²SCAN is typically 20 to 30% too narrow, by our tests."], "structure": {"cell": {"a": 7.68, "b": 5.767, "c": 7.499}, "sites": [["Al", "4a", 0, 0, 0], ["Al", "4c", 0.1549, 0.25, 0.3575], ["Si", "4c", 0.3403, 0.25, 0.8464], ["O", "4c", 0.0017, 0.25, 0.5231], ["O", "4c", 0.0665, 0.25, 0.1431], ["O", "4c", 0.4091, 0.25, 0.6399], ["O", "8d", 0.2227, 0.0143, 0.8742]], "relaxed_in": "r²SCAN", "before_relaxation": {"source": "a measured one from the Crystallography Open Database", "space_group": "Pnma", "cell": {"a": 7.675, "b": 5.775, "c": 7.486}, "sites": [["Al", "4a", 0, 0, 0], ["Al", "4c", 0.1548, 0.25, 0.3583], ["Si", "4c", 0.3404, 0.25, 0.8468], ["O", "4c", 0.0009, 0.25, 0.5233], ["O", "4c", 0.0661, 0.25, 0.1434], ["O", "4c", 0.4089, 0.25, 0.6398], ["O", "8d", 0.2232, 0.0145, 0.8745]]}}, "values": {"formation_energy_eV_per_atom": -3.202, "energy_above_hull_meV_per_atom": 0, "cohesive_energy_eV_per_atom": 6.46, "band_gap_eV": 5.96, "gap_is_direct": false, "least_direct_gap_eV": 6.12, "density_g_per_cm3": 3.24, "volume_Å3_per_atom": 10.38, "magnetic_order": "none", "dimensions_of_bonding": 3, "is_polar": false, "nearest_neighbours_Å": {"Si–O": 1.58, "Al–O": 1.71}, "neighbours": {"Al1": "6 O (2 at 1.87, 2 at 1.91 and 2 at 1.95 Å) [AlO₆ octahedron, angles 80 to 100°]", "Al2": "4 O (1 at 1.71, 1 at 1.75 and 2 at 1.80 Å) [AlO₄ tetrahedron, angles 106 to 116°]", "Si": "4 O (1 at 1.58, 1 at 1.64 and 2 at 1.65 Å) [SiO₄ tetrahedron]", "O1": "1 Si at 1.58 Å and 1 Al at 1.71 Å (Si–O–Al 172°)", "O2": "3 Al (1 at 1.75 and 2 at 1.87 Å)", "O3 and O4": "1 Si at 1.64 to 1.65 Å and 2 Al at 1.80 to 1.95 Å"}, "shortest_distances_of_other_pairs_Å": {"Al–Al": 2.88, "Al–Si": 2.88}, "lowest_mixture_of_other_formulas": [{"formula": "Al2O3", "space_group": "R-3c", "share_of_atoms": 0.625, "formation_energy_eV_per_atom": -3.308, "structure_is_from": "the Materials Project"}, {"formula": "SiO2", "space_group": "P3_221", "share_of_atoms": 0.375, "formation_energy_eV_per_atom": -3.021, "structure_is_from": "the Materials Project"}], "energy_above_that_mixture_meV_per_atom": -1}, "measured": ["Measured at an unlisted temperature: a = 7.675 Å, b = 5.775 Å and c = 7.486 Å (Yang et al., Physics and Chemistry of Minerals, 1997; COD 9006525). The relaxed volume is 0.1% larger. In the measured cell, the relaxed fractional coordinates put every atom within 0.01 Å of its measured place.", "The measured enthalpy of formation is −3.35 eV per atom, at 298 K, by calorimetry and phase equilibria, taken here to be of the form with space group Pnma (assessed by Hemingway et al., American Mineralogist, 1991).", "The measured bulk modulus is 164 GPa, at room temperature, by high-pressure x-ray diffraction, on a single crystal (Burt et al., American Mineralogist, 2006).", "The measured Debye temperature is 809 K, from the elastic constants, on a single crystal (assessed by Robie, USGS Open-File Report 88-663, 1988).", "The measured heat capacity is 15.46 J/(K·mol of atoms), at 298 K, by adiabatic calorimetry (Hemingway et al., American Mineralogist, 1991).", "The measured standard entropy is 11.99 J/(K·mol of atoms), at 298 K, by adiabatic calorimetry (Hemingway et al., American Mineralogist, 1991).", "The measured linear thermal expansion is 4.67 × 10⁻⁶/K, from 293 to 673 K, on a single crystal (quoted by Robertson, USGS Open-File Report 88-441, 1988). Expansion usually quickens as a crystal warms, so a value that takes in higher temperatures tends to lie above the one at 300 K.", "A measured enthalpy of formation is usually for about 298 K, and from the elements in their standard states. It includes zero-point motion and the heat that the compound and its elements take up from 0 K, which a calculated formation energy leaves out.", "Measured: band gap 9.1 eV (single crystal, XPS valence edge plus core-level electron energy loss onset).", "Measured: density 3.24 g/cm³ (sillimanite, specific gravity).", "Measured: density 3.25 g/cm³ (sillimanite, 293 K).", "Measured: density 3.23 g/cm³ (sillimanite, specific gravity).", "Measured: formation enthalpy -2587.8 kJ/mol (sillimanite, 298 K, adjusted within uncertainties for consistency among polymorphs, calorimetry and phase equilibria).", "Measured: formation enthalpy -2589.1 kJ/mol, or -3.3543 eV/atom (sillimanite).", "Measured: formation enthalpy -2587.8 kJ/mol (sillimanite, 298 K).", "Measured: volume 10.38 Å³/atom (298 K, diffraction).", "Measured: volume 10.37 Å³/atom (diffraction)."], "notes_on_the_results": {"notes": ["Through its 6 O, Al1 shares edges with 2 Al, and corners with 4 Al (Al–O–Al 117 to 129°) and 4 Si. Through its 4 O, Al2 shares corners with 4 Al (Al–O–Al 117 to 129°) and 3 Si. Through its 4 O, Si shares corners with 7 Al.", "Another structure of this formula, a measured one (COD 9001836) in space group P-1, lies 5 meV per atom below the crystal, which counts as a tie, and its volume is about 12% smaller.", "The relaxed crystal is itself among the listed phases, one from the Materials Project, and the Materials Project or the COD lists a sample in its space group.", "No moments survive from a start with parallel spins.", "The band gap is indirect, from a point near k = (0, 0.21, 0.31) to Γ. The least direct gap lies at a point near k = (0, 0.03, 0). Here k is in the reciprocal axes of the conventional cell."]}, "run_times": {"relaxation_and_ground_state": ["r²SCAN single point, 2 runs (32 atoms): 22 s (120 k-points) and 28 s (36 k-points, spin-polarised) on 4 vCPUs (Intel Xeon).", "r²SCAN relaxation (32 atoms, 36 k-points, 5 steps): 6 s on 16 vCPUs (AMD EPYC).", "r²SCAN single point with band energies, 5 runs (32 atoms, 36 k-points): from 11 s (bands at 7 k-points) to 26 s (bands at 55 k-points) on 4 vCPUs, summing to 78 s.", "Together these used 10 vCPU-minutes."]}}